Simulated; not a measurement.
{"formula": "La2Mg3Pd2Al", "space_group": "Cm", "property": "plasma frequency and Fermi velocity", "method": {"name": "r²SCAN", "program": "The DFT code and BoltzTraP2 26.3.1", "known_error": "In our tests on 28 metals, its plasma frequencies missed the measured ones by 13% in the median and were mostly too high, most of all in the magnets Fe and FeSn, at 1.7 and 2.6 times the measured."}, "notes": ["BoltzTraP2 interpolated the bands from 2360 irreducible k-points. The sums over the Fermi surface are at 300 K, without spin–orbit coupling. The plasma frequency is Drude's, unscreened. All electrons are taken to have one mean free path λ, which isn't calculated. Correlations that make electrons heavier are left out."], "structure": {"cell": {"a": 10.323, "b": 4.452, "c": 7.979, "beta": 90.68}, "sites": [["La", "2a", 0, 0, 0], ["La", "2a", 0.118, 0, 0.5148], ["Mg", "2a", 0.4022, 0, 0.3056], ["Mg", "2a", 0.404, 0, 0.6989], ["Mg", "2a", 0.7132, 0, 0.1957], ["Pd", "2a", 0.2719, 0, 0.9875], ["Pd", "2a", 0.8337, 0, 0.5163], ["Al", "2a", 0.7145, 0, 0.8103]], "relaxed_in": "r²SCAN", "starting_structure": "a calculated one from the Open Quantum Materials Database"}, "values": {"plasma_frequency_eV": 2.85, "rms_fermi_velocity_1e5_m_per_s": 3.82, "resistivity_times_mean_free_path_1e-16_ohm_m2": 24.8, "lowest_plasma_frequency_eV": 2.2, "highest_plasma_frequency_eV": 3.68, "resistivity_times_mean_free_path_along_best_axis_1e-16_ohm_m2": 16.3, "resistivity_times_mean_free_path_along_worst_axis_1e-16_ohm_m2": 37.8}, "ground_state": {"method": "r²SCAN", "program": "dft", "energy_above_hull_meV_per_atom": 3, "magnetic_order": "none"}, "notes_on_the_results": {"notes": ["The plasma frequency is 3.68 eV along b, 2.45 at 4° from c and 2.20 at 4° from the normal to the bc plane, with a root mean square of 2.85. On their own k-mesh, these sums have 0.49 states per eV and atom at the Fermi level.", "The resistivity times λ is 16.3 × 10⁻¹⁶ Ω m² along b, 30.3 at 7° from c and 37.8 at 7° from the normal to the bc plane, with a harmonic mean of 24.8."]}, "run_times": {"this_property": ["r²SCAN single point with band energies, 8 runs (8 atoms, 240 k-points): from 15 s (bands at 124 k-points) to 47 s (bands at 1,180 k-points) on 16 vCPUs (AMD EPYC), summing to 3.9 min.", "BoltzTraP2, band interpolation and Boltzmann transport, 4 runs (8 atoms, 6 bands): from 4 s (124 irreducible k-points) to 26 s (2,360 irreducible k-points) on 4 vCPUs (AMD EPYC), summing to 39 s.", "Together these used 65 vCPU-minutes."]}}